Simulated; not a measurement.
{"formula": "Ca3PdAu2Sn3", "space_group": "P-62m", "property": "Mössbauer parameters", "of": {"nucleus": "119Sn"}, "method": {"name": "r²SCAN", "program": "dft", "known_error": "In our tests its isomer shifts missed 27 measured ones by 0.12 mm/s on average, and its splittings were typically a quarter off, and too large for tin(II)."}, "notes": ["The parameters are for atoms at rest. Velocities are for the γ ray of 23.87 keV. The splitting has the sign of eQVzz, for the excited level's tabulated quadrupole moment Q of −132 mb (Stone, IAEA, INDC(NDS)-0833, 2021).", "The isomer shift is against CaSnO₃ or SnO₂, from the density at the nucleus by a straight line that is fitted to the measured shifts of 27 sites. How well it ranks similar crystals hasn't been tested.", "Spin–orbit coupling is left out, which can move the gradients at and beside Au and Sn. In our tests it moved some heavy elements' by next to nothing, and Bi's in Bi₂Se₃ by over half."], "structure": {"cell": {"a": 7.598, "c": 4.171}, "sites": [["Ca", "3f", 0.4073, 0, 0], ["Pd", "1a", 0, 0, 0], ["Au", "2d", "1/3", "2/3", 0.5], ["Sn", "3g", 0.7525, 0, 0.5]], "relaxed_in": "r²SCAN", "starting_structure": "a calculated one, made by putting other elements into a structure from the Materials Project or the Crystallography Open Database and relaxing it with the learned potential PET-OMat"}, "values": {"sites": {"Sn": {"isomer_shift_mm_per_s": 1.91, "quadrupole_splitting_mm_per_s": -0.82, "Vzz_1e21_V_per_m2": 9.2, "asymmetry": 0.7, "Vzz_axis": "at right angles to c"}}}, "ground_state": {"method": "r²SCAN", "program": "dft", "energy_above_hull_meV_per_atom": 21, "magnetic_order": "none"}, "notes_on_the_results": {"notes": ["By Löwdin's projections, Sn's valence shell holds 1.46 s and 3.05 p electrons, of which the p orbital along the axis of Vzz holds 0.91 electrons, and the two across it 1.07 each on average. These counts move charge from anions to cations, so they compare only between sites with like neighbours, and to about 0.03 electron. In our tests an imbalance of under 0.2 electron followed the gradient poorly. In a few test crystals an s electron was worth about +3.6 mm/s of shift, and a p electron −0.4."]}, "run_times": {"this_property": ["r²SCAN single point with electric field gradients (9 atoms, 2,420 k-points): 32 s on 16 vCPUs (AMD EPYC).", "r²SCAN single point with electric field gradients (9 atoms, 1,215 k-points): 43 s on 4 vCPUs (AMD EPYC).", "r²SCAN single point (9 atoms, 588 k-points): 34 s on 4 vCPUs (AMD EPYC).", "Together these used 14 vCPU-minutes."]}}